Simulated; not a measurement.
{"formula": "Ag8GeS6", "space_group": "Pna2_1", "property": "point defect", "of": {"defect": "Sb on Ge's site"}, "method": {"name": "HSE06 supercell at one k-point, with the atoms held where r²SCAN left them after a search in PBEsol, and corrected for its size", "program": "VASP 6.6.1, with our DFT code for the band gap and the permittivities, and pydefect 0.10.1 for the correction"}, "notes": ["Charges from +1 to −1 were calculated, in a supercell of 120 atoms whose images lie 13.0 Å apart. There, at one mean-value k-point, away from Γ, VASP relaxed eleven defect structures with PBEsol, and then, with r²SCAN, the best at each charge that the defect held. A relaxation stops, often at its first step in the second functional, once it is predicted to gain under 4 meV more in the first or 8 meV in the second, and that gain is counted. One that runs out of steps may have up to 50 meV left. The size correction (after Kumagai and Oba) uses a static permittivity taken as 13.6 to 17.6 by axis. In our DFT code's perturbation theory with r²SCAN a polar vibration is too near zero in frequency to fix the permittivity, and that vibration is taken as real and very soft.", "Only the nearest neighbours are listed, so longer bonds may be left out.", "The remaining notes are on the crystal's structure and ground state.", "r²SCAN puts Cu's and Ag's filled d levels too high, so such a compound's gap is typically 0.6 to 1.1 eV too narrow, and can close."], "caution": "Some of these results are doubtful; see the notes after them.", "structure": {"cell": {"a": 15.187, "b": 7.489, "c": 10.618}, "sites": [["Ag", "4a", 0.0137, 0.0175, 0], ["Ag", "4a", 0.059, 0.2337, 0.2236], ["Ag", "4a", 0.0683, 0.5725, 0.9048], ["Ag", "4a", 0.0911, 0.6064, 0.5825], ["Ag", "4a", 0.1324, 0.2698, 0.7582], ["Ag", "4a", 0.2234, 0.0057, 0.9714], ["Ag", "4a", 0.2305, 0.8765, 0.5755], ["Ag", "4a", 0.2407, 0.6353, 0.7945], ["Ge", "4a", 0.1234, 0.7317, 0.2372], ["S", "4a", 0.004, 0.7274, 0.1164], ["S", "4a", 0.1139, 0.8259, 0.7549], ["S", "4a", 0.1204, 0.2709, -0.0056], ["S", "4a", 0.1217, 0.4942, 0.3631], ["S", "4a", 0.1276, 0.9727, 0.3612], ["S", "4a", 0.2402, 0.7286, 0.1125]], "relaxed_in": "r²SCAN", "starting_structure": "a measured one from the Crystallography Open Database"}, "values": {"host_band_gap_eV": 1.53, "stable_charges": null, "transition_levels": [{"charges": "+1/-1", "above_valence_band_eV": null, "below_conduction_band_eV": null}]}, "ground_state": {"method": "r²SCAN", "program": "our DFT code", "energy_above_hull_meV_per_atom": 0, "magnetic_order": "none"}, "notes_on_the_results": {"notes": ["VASP then ran HSE06 on two of the defect's structures and on the perfect cell, with the atoms held. Those are the states that were stable in r²SCAN or might become so, and the hybrid hasn't tested any other charge. The valence-band top is the perfect cell's highest level, moved by r²SCAN's step from its k-point to the true top, and the gap of 1.5 eV is HSE06's by our DFT code.", "As the Fermi level rises through the gap, the defect's charge seems to go from +1 to −1. (+1/−1) isn't settled: at a charge of 0, the search for a trapped electron found only one that has at most a quarter of its orbital on any one atom, and whose depth this method can't give. Such a carrier can still be a small polaron that one atom shares with its neighbours. By r²SCAN or r²SCAN+rVV10, with the self-interaction taken out, most that we examined had over two thirds of their orbital on seven atoms. Whatever that state's energy, the charges +1 and −1 cross 1.51 eV above the valence-band top and 0.02 eV below the conduction-band bottom, so the donor level is at least that deep. The charge of −1 may not be stable at all, since the state at a charge of 0 may lie lower.", "Counting from the valence-band top, the study from r²SCAN's energies, in the same gap, has (+1/−1) unsettled at 1.39 eV. Not all of that study's levels are settled.", "At a charge of +1, it has 4 S at 2.35 to 2.38 Å, where Ge had 4 S at 2.22 Å. At a charge of −1, it has 4 S at 2.52 to 2.67 Å, where Ge had 4 S at 2.22 Å, and lies 0.6 Å off the site, and one S atom has moved 0.7 Å away from the defect's site."], "on_the_method": {"known_error": "Twenty donors' levels were 0.13 eV from measured ones on average, but the eight deeper than 0.1 eV were 0.3 off and the worst 1.2."}}, "run_times": {"this_property": ["Our DFT code, r²SCAN single point (60 atoms, 12 k-points): 22 s on 16 vCPUs (AMD EPYC).", "Our DFT code, HSE06 single point (60 atoms, 4 k-points): 5.1 min on 32 vCPUs (AMD EPYC).", "Our DFT code, r²SCAN single point with band energies (60 atoms, 16 k-points, bands at 4 k-points): 32 s on 16 vCPUs (AMD EPYC).", "Our DFT code, r²SCAN DFPT Γ-point phonons, permittivity and Born charges with their ground state (60 atoms, 24 k-points, 90-point k-mesh for the density and further k-points of its own for the field's response): 20 min on 32 vCPUs (AMD EPYC).", "pydefect, finite-size charge corrections, 18 runs: 2 to 5 s each on 4 vCPUs, summing to 48 s.", "Its runs, timed or not, include those on the perfect crystal, and the semilocal search for the defect's structures."]}}